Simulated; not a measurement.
{"material": "amorphous SiO₂/largely crystalline HfO₂ with an oxide layer of 75% P and 25% Pa", "family": "dipole layers between amorphous silica and largely crystalline hafnia", "design": {"dopant": "P", "codopant": "Pa", "share": 25}, "added_cations_1e14_per_cm2": {"P": 5.44, "Pa": 1.81}, "method": "Learned potentials made this structure. NEP89 quenched the two films, and PET-MAD relaxed them, and then, with every mass set to 25 u, melted the middle of the stack at 5000 K, held it at 3200 K for 4.5 ps, cooled it to 1400 K in 9 ps and then to 100 K, and relaxed it. r²SCAN at 500 eV (PAW, Γ point, dipole correction) then relaxed it for up to 12 steps, towards 0.12 eV/Å. Atoms tagged 0 stayed where the potentials put them, and those tagged 2 moved as one body. The undoped stacks' and crystalline oxides' values were calculated beforehand in the DFT code, with the same PAW files. A threshold shift is the vacuum step of a blank, which is the same stack with a layer of HfO₂, less this stack's. In trials with P alone, no chain of bonds joined the silica to the hafnia in 3 of 16 cells. The shift of such a cell is that of two separate faces with the oxide between them, and not of a bonded gate stack.", "check_against_measurements": "This method missed its check: for six elements, differences between mean shifts were 0.32 V off, where 0.25 was allowed and predicting no change gives 0.44. That supports a large change's direction, and not its size. The other quantities are unchecked. No measured shift was compared for P. No measured shift was compared for Pa.", "limits": "There is no silicon channel, gate metal or fixed charge, and the layer was put at the interface by hand. The potentials have no explicit long-range electrostatics. PET-MAD's energies favour large dipoles more than r²SCAN's do, so it probably exaggerates differences between layers. The slab's free faces can set its gap. The melt's height is fixed by an assumed volume for each oxide, which the added thickness mostly repeats.", "note": "This is one small glass. Its step scatters from glass to glass by 0.6 to 1.2 V, depending on the layer, so only the mean of many is a prediction. A state's shares are as the DFT code divides it among the atoms, and another division would give other shares.", "zero_of_the_shifts": "The blank only adds HfO₂ to HfO₂, which should shift nothing, yet its vacuum step lies 0.26 ± 0.05 V from that of the stack with no layer, for an unknown cause. So the zero of these shifts is unsure by about that much, and those from the blank were mostly more negative than the measured ones.", "threshold_shift_of_all_cells_V": {"mean": -0.594, "standard_error": 0.094, "cells": 126, "mean_from_the_stack_with_no_layer": -0.326}, "r2SCAN": {"vacuum_step_hafnia_less_silica_eV": 1.653, "slab_gap_eV": 1.673, "highest_filled_state_shares": {"O": 0.94, "Si": 0.0, "Hf": 0.01, "Pa": 0.01, "P": 0.04}, "lowest_empty_state_shares": {"O": 0.63, "Si": 0.37, "Hf": 0.0, "Pa": 0.0, "P": 0.0}, "threshold_shift_V": -3.173, "largest_force_left_eV_per_angstrom": 0.233, "dopants": {"P": {"effective_coordination_number": 3.84, "oxygen_bond_angstrom": 1.534, "share_of_its_oxygens_on_Si": 0.14, "share_of_its_oxygens_on_Hf": 0.36}, "Pa": {"effective_coordination_number": 6.16, "oxygen_bond_angstrom": 2.23, "share_of_its_oxygens_on_Si": 0.14, "share_of_its_oxygens_on_Hf": 0.36}}, "Si_O_Si_bridges": 45, "oxygens_on_one_Si": 5, "O_O_bonds": 0}, "structure_from_the_learned_potentials": {"cell_angstrom": [10.5, 10.5, 30.0], "elements": "O Si O Si O O O Si O O Si Si O O Si Si O Si O Si O O O O O O Si O O Si Si O Si O O O O O O O O O Si O Si Si Si Si O O O O O O O O Si Si O O O O Si Si O O Si O O O O Si O O Hf O Hf O O O O O O O Hf Hf O Hf O O O O O O O O O O O Hf O Hf O O O Hf Hf O Hf O Hf O O O O Hf O O O O O Hf Hf Hf O Hf O Hf O O O O O Hf Hf O Hf Hf Hf O Hf O Hf O O O O O O O O O Pa O P P P O O O P O Pa O O O O O P O P O", "tags": "1001101011100111000101100011100111001000000110010111100010001011001111101211211111111112221221112222222121112221222121212221111122212112222111221111111111111111111111111111", "positions_angstrom": [[5.678, 1.079, 11.91], [8.084, 5.656, 6.473], [2.458, 1.23, 7.669], [1.638, 0.608, 12.073], [4.435, 6.204, 9.73], [4.621, 7.228, 5.378], [2.377, 3.07, 9.754], [8.967, 0.831, 7.057], [8.511, 4.359, 17.568], [5.809, 8.215, 10.39], [2.853, 3.324, 11.301], [7.81, 8.662, 6.674], [7.625, 8.585, 8.308], [8.555, 6.821, 10.608], [2.476, 6.4, 11.892], [6.163, 8.8, 8.984], [8.011, 5.58, 8.101], [2.859, 3.557, 5.64], [8.404, 7.239, 6.146], [8.001, 6.428, 12.166], [5.014, 1.647, 7.116], [8.09, 7.48, 13.331], [9.534, 2.408, 11.543], [6.356, 9.006, 6.042], [0.539, 3.223, 7.838], [4.599, 8.04, 7.841], [5.761, 2.484, 11.111], [9.165, 4.349, 9.972], [6.427, 6.052, 11.732], [5.016, 5.669, 5.792], [3.93, 6.607, 8.268], [9.461, 10.27, 10.727], [1.218, 7.379, 9.122], [2.309, 4.789, 11.819], [9.648, 1.973, 6.109], [4.716, 5.544, 7.37], [6.318, 7.832, 19.226], [10.43, 6.488, 8.825], [6.643, 5.344, 5.708], [5.637, 10.237, 8.631], [2.336, 6.854, 8.025], [2.965, 3.714, 7.252], [6.07, 1.26, 8.263], [7.1, 3.282, 11.432], [5.22, 6.796, 11.044], [10.417, 3.417, 6.319], [4.815, 8.59, 6.312], [9.394, 0.847, 11.994], [9.85, 0.458, 8.352], [0.237, 0.6, 12.856], [1.387, 0.423, 10.457], [1.943, 2.702, 17.211], [1.787, 7.078, 10.594], [3.967, 4.629, 5.045], [7.546, 1.38, 7.616], [0.984, 8.976, 8.917], [6.513, 0.628, 13.259], [3.644, 0.997, 6.527], [3.87, 9.921, 6.097], [9.304, 4.615, 6.088], [4.466, 3.414, 11.365], [1.226, 3.705, 5.336], [9.026, 5.848, 9.388], [8.646, 3.747, 11.393], [8.76, 9.914, 6.27], [3.258, 1.998, 5.28], [0.156, 10.26, 9.586], [8.084, 0.674, 12.846], [5.831, 2.177, 9.521], [8.73, 4.972, 12.452], [4.319, 0.617, 18.855], [2.073, 2.758, 8.204], [3.217, 6.944, 16.474], [3.178, 9.087, 23.133], [10.328, 6.439, 20.791], [4.95, 7.752, 21.35], [1.425, 7.973, 23.419], [8.077, 8.911, 17.308], [1.442, 2.537, 21.238], [6.196, 2.792, 16.696], [7.113, 4.629, 20.304], [4.313, 1.428, 15.945], [0.647, 9.15, 17.319], [1.729, 5.386, 20.494], [3.195, 1.277, 20.668], [3.184, 6.729, 20.785], [7.0, 10.085, 19.919], [10.176, 0.06, 24.521], [8.425, 4.158, 24.948], [4.924, 4.157, 24.955], [3.562, 8.578, 14.504], [8.427, 1.352, 24.896], [1.428, 9.412, 24.945], [4.648, 5.534, 20.036], [9.929, 4.615, 20.176], [1.38, 7.778, 21.322], [10.175, 9.088, 23.132], [8.424, 9.41, 24.947], [4.925, 6.6, 24.898], [3.177, 5.307, 24.524], [10.173, 1.31, 22.937], [3.178, 0.057, 24.524], [1.422, 6.602, 24.89], [8.445, 2.137, 21.224], [1.422, 1.353, 24.894], [10.389, 1.157, 20.836], [1.199, 9.197, 19.534], [8.395, 7.468, 21.188], [6.676, 0.058, 24.524], [3.178, 3.838, 23.133], [8.424, 2.722, 23.422], [9.744, 10.032, 19.898], [6.672, 3.839, 23.134], [3.177, 1.311, 22.942], [4.926, 9.409, 24.951], [1.282, 3.714, 19.344], [6.67, 6.561, 22.942], [1.974, 4.409, 15.238], [6.673, 9.089, 23.132], [1.545, 10.43, 21.2], [10.175, 6.56, 22.937], [8.424, 7.973, 23.421], [6.674, 5.307, 24.526], [2.873, 0.83, 17.214], [3.234, 3.032, 19.436], [8.351, 8.604, 19.216], [6.727, 2.358, 19.188], [4.995, 9.31, 19.62], [1.428, 4.16, 24.947], [3.177, 6.561, 22.94], [4.929, 1.352, 24.9], [4.906, 2.492, 21.31], [8.427, 6.599, 24.891], [8.48, 3.441, 19.393], [6.539, 6.464, 20.677], [10.177, 3.836, 23.132], [4.926, 7.971, 23.422], [1.427, 2.722, 23.42], [10.176, 5.308, 24.52], [3.759, 4.353, 17.08], [6.483, 1.262, 20.864], [4.757, 10.451, 21.226], [4.925, 2.721, 23.424], [6.674, 1.313, 22.94], [6.582, 0.282, 16.276], [9.562, 9.887, 15.397], [6.198, 1.803, 14.351], [5.497, 7.988, 15.931], [2.339, 9.735, 12.749], [3.129, 8.325, 19.494], [1.815, 7.253, 13.132], [10.21, 2.335, 19.172], [7.507, 8.697, 15.381], [6.282, 5.444, 17.625], [0.457, 9.754, 15.955], [3.981, 8.129, 16.112], [5.852, 1.559, 15.899], [3.678, 9.406, 16.896], [1.057, 8.699, 14.814], [4.004, 6.919, 12.071], [2.233, 4.172, 16.656], [6.268, 9.652, 13.786], [5.144, 3.864, 18.574], [8.26, 6.502, 18.707], [1.389, 0.448, 15.784], [8.038, 6.48, 16.146], [1.823, 0.583, 18.932], [10.334, 7.686, 19.289], [7.808, 5.736, 17.445], [2.414, 2.023, 12.186], [2.204, 8.59, 13.821], [1.441, 4.956, 17.754]]}, "structure_after_r2SCAN": {"cell_angstrom": [10.5, 10.5, 30.0], "elements": "O Si O Si O O O Si O O Si Si O O Si Si O Si O Si O O O O O O Si O O Si Si O Si O O O O O O O O O Si O Si Si Si Si O O O O O O O O Si Si O O O O Si Si O O Si O O O O Si O O Hf O Hf O O O O O O O Hf Hf O Hf O O O O O O O O O O O Hf O Hf O O O Hf Hf O Hf O Hf O O O O Hf O O O O O Hf Hf Hf O Hf O Hf O O O O O Hf Hf O Hf Hf Hf O Hf O Hf O O O O O O O O O Pa O P P P O O O P O Pa O O O O O P O P O", "tags": "1001101011100111000101100011100111001000000110010111100010001011001111101211211111111112221221112222222121112221222121212221111122212112222111221111111111111111111111111111", "positions_angstrom": [[5.681, 0.946, 11.516], [8.084, 5.656, 6.473], [2.458, 1.23, 7.669], [1.539, 0.565, 12.064], [4.453, 6.201, 9.716], [4.621, 7.228, 5.378], [2.367, 3.02, 9.75], [8.967, 0.831, 7.057], [7.912, 4.276, 17.221], [5.794, 8.208, 10.402], [2.832, 3.243, 11.312], [7.81, 8.662, 6.674], [7.625, 8.585, 8.308], [8.548, 6.794, 10.567], [2.476, 6.313, 11.871], [6.183, 8.816, 9.024], [8.011, 5.58, 8.101], [2.859, 3.557, 5.64], [8.404, 7.239, 6.146], [8.0, 6.37, 12.108], [5.014, 1.647, 7.116], [8.076, 7.47, 13.215], [9.448, 2.321, 11.442], [6.356, 9.006, 6.042], [0.539, 3.223, 7.838], [4.599, 8.04, 7.841], [5.748, 2.477, 11.001], [9.163, 4.311, 9.934], [6.427, 5.999, 11.68], [5.016, 5.669, 5.792], [3.93, 6.607, 8.268], [9.418, 10.184, 10.695], [1.222, 7.376, 9.125], [2.293, 4.717, 11.762], [9.648, 1.973, 6.109], [4.716, 5.544, 7.37], [5.639, 7.782, 18.796], [10.43, 6.488, 8.825], [6.643, 5.344, 5.708], [5.637, 10.237, 8.631], [2.336, 6.854, 8.025], [2.965, 3.714, 7.252], [6.07, 1.26, 8.263], [7.061, 3.273, 11.407], [5.216, 6.775, 11.052], [10.417, 3.417, 6.319], [4.815, 8.59, 6.312], [9.292, 0.78, 11.953], [9.85, 0.458, 8.352], [0.131, 0.599, 12.826], [1.322, 0.449, 10.433], [1.556, 2.495, 16.36], [1.823, 7.033, 10.566], [3.967, 4.629, 5.045], [7.546, 1.38, 7.616], [0.984, 8.976, 8.917], [6.333, 0.465, 12.953], [3.644, 0.997, 6.527], [3.87, 9.921, 6.097], [9.304, 4.615, 6.088], [4.44, 3.341, 11.347], [1.226, 3.705, 5.336], [9.039, 5.817, 9.377], [8.617, 3.694, 11.35], [8.76, 9.914, 6.27], [3.258, 1.998, 5.28], [0.128, 10.237, 9.586], [7.944, 0.58, 12.731], [5.84, 2.332, 9.387], [8.736, 4.926, 12.394], [3.902, 0.876, 18.418], [2.073, 2.758, 8.204], [2.84, 6.913, 16.352], [2.5, 9.02, 22.732], [9.656, 6.404, 20.437], [4.31, 7.667, 20.948], [0.748, 7.906, 23.017], [7.692, 8.795, 16.98], [0.758, 2.493, 20.85], [5.51, 2.572, 16.308], [6.352, 4.514, 19.858], [3.909, 0.961, 15.32], [0.162, 8.901, 16.987], [1.04, 5.394, 20.099], [2.511, 1.237, 20.245], [2.56, 6.698, 20.408], [6.332, 10.019, 19.498], [9.499, -0.008, 24.12], [7.747, 4.09, 24.546], [4.246, 4.09, 24.554], [3.143, 8.694, 14.551], [7.75, 1.284, 24.495], [0.75, 9.344, 24.544], [3.965, 5.461, 19.618], [9.224, 4.568, 19.87], [0.717, 7.745, 20.928], [9.498, 9.02, 22.731], [7.747, 9.342, 24.546], [4.248, 6.533, 24.496], [2.5, 5.24, 24.122], [9.495, 1.243, 22.536], [2.5, -0.011, 24.123], [0.745, 6.534, 24.489], [7.766, 2.069, 20.826], [0.744, 1.286, 24.493], [9.693, 1.099, 20.468], [0.573, 9.112, 19.156], [7.707, 7.418, 20.801], [5.998, -0.01, 24.122], [2.501, 3.77, 22.731], [7.746, 2.654, 23.02], [9.103, 9.998, 19.468], [5.994, 3.771, 22.733], [2.5, 1.243, 22.54], [4.249, 9.341, 24.55], [0.584, 3.744, 19.058], [5.993, 6.494, 22.54], [1.57, 4.498, 14.769], [5.996, 9.022, 22.73], [0.859, 10.423, 20.752], [9.498, 6.492, 22.536], [7.747, 7.905, 23.02], [5.997, 5.239, 24.124], [2.52, 0.848, 16.837], [2.462, 2.967, 18.969], [7.706, 8.55, 18.914], [6.141, 2.266, 18.778], [4.33, 9.28, 19.039], [0.751, 4.092, 24.546], [2.499, 6.493, 22.539], [4.252, 1.284, 24.498], [4.228, 2.464, 20.848], [7.75, 6.531, 24.49], [7.842, 3.35, 19.042], [5.857, 6.391, 20.25], [9.499, 3.768, 22.731], [4.248, 7.903, 23.021], [0.75, 2.654, 23.019], [9.499, 5.24, 24.119], [3.225, 4.22, 16.726], [5.772, 1.175, 20.443], [4.022, 10.388, 20.694], [4.247, 2.653, 23.023], [5.997, 1.245, 22.538], [6.252, 0.124, 15.832], [9.176, 9.815, 15.096], [5.869, 1.664, 13.958], [5.15, 7.81, 15.59], [2.099, 9.577, 12.592], [2.486, 8.254, 19.135], [1.751, 7.094, 13.085], [9.601, 2.284, 18.794], [7.168, 8.572, 15.101], [5.653, 5.28, 17.243], [0.052, 9.554, 15.651], [3.708, 8.028, 16.013], [5.391, 1.338, 15.467], [3.64, 9.266, 16.943], [0.581, 8.492, 14.479], [3.996, 6.852, 12.072], [1.753, 4.042, 16.154], [6.026, 9.47, 13.356], [4.51, 3.715, 18.301], [7.552, 6.402, 18.406], [1.111, 0.122, 15.474], [7.468, 6.392, 15.848], [1.423, 0.359, 18.457], [9.656, 7.622, 18.926], [7.157, 5.621, 17.124], [2.384, 1.94, 12.185], [1.899, 8.491, 13.722], [0.812, 4.633, 17.265]]}, "run_times": ["melt and quench of 2 cells with the learned potential PET-MAD, 64 runs (172 atoms): 2,131 to 17,304 s each on 4 vCPUs (AMD EPYC, Intel Xeon).", "r²SCAN relaxation, 128 runs (172 atoms): 285 to 2,963 s each on 16 vCPUs (AMD EPYC, Intel Xeon).", "HSE06 single point, 4 runs (172 atoms): 396 to 627 s each on 16 vCPUs (AMD EPYC)."]}